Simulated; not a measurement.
{"formula": "Tl2ZnNp3O12", "space_group": "P-1", "property": "Bader charges", "method": {"name": "r²SCAN+U (U = 1 eV on Np), with Bader's analysis of the density", "program": "our DFT code", "known_error": "In our tests on over 100 crystals, our DFT code's and VASP's mean charges of an element differed by 0.01 e in the median, and by about 0.3 e at most, in perchlorates, where our DFT code's match a calculation with all the electrons."}, "notes": ["Sites are numbered by element in the order of the structure's list, and are given only where an element's atoms differ by 0.05 e or more.", "A Bader charge is not an oxidation state: in a salt it's usually smaller, and in an alloy it also counts how the atoms share the space.", "Our own script averages the atoms' charges, and gives any maximum of the density on a bond between two like atoms of a non-metal or metalloid to those atoms.", "The values leave out spin–orbit coupling.", "The remaining notes are on the crystal's structure and ground state.", "The ground state's moments on neptunium are the spins alone, without the orbital moments that spin–orbit coupling brings. The real moments on neptunium, and their order, may be quite different, or they may vanish.", "With spin–orbit coupling a gap in r²SCAN+U is usually too narrow, so it needn't be nearer the real one than the gap without.", "r²SCAN+U can choose the wrong magnetic order, or give one to a crystal that really has none.", "With a U, an order of the f orbitals can distort a crystal far more than it really does."], "caution": "The crystal's structure or ground state is in some doubt; see the notes after the results.", "values": {"mean_charges_e": {"Tl": 0.85, "Zn": 1.47, "Np": 2.94, "O": -1.0}, "charges_of_unlike_sites_e": {"Np1": 2.98, "Np2": 2.97, "Np3": 2.86, "O1": -0.92, "O2": -0.94, "O3": -1.01, "O4": -1.02, "O5": -1.02, "O6": -1.09}, "mean_basin_volumes_Å3": {"Tl": 35.6, "Zn": 8.5, "Np": 13.8, "O": 15.7}}, "structure": {"cell": {"a": 7.383, "b": 7.407, "c": 7.484, "alpha": 64.69, "beta": 64.68, "gamma": 64.88}, "sites": [["Tl", "2i", 0.4879, 0.6661, 0.7044], ["Zn", "1a", 0, 0, 0], ["Np", "1b", 0, 0, 0.5], ["Np", "1c", 0, 0.5, 0], ["Np", "1d", 0.5, 0, 0], ["O", "2i", 0.0576, 0.0592, 0.6828], ["O", "2i", 0.0692, 0.6828, 0.0534], ["O", "2i", 0.074, 0.6631, 0.705], ["O", "2i", 0.2981, 0.9372, 0.3424], ["O", "2i", 0.3109, 0.9472, 0.9315], ["O", "2i", 0.336, 0.3104, 0.9445]], "relaxed_in": "r²SCAN+U (U = 1 eV on Np)", "starting_structure": "a calculated one from the Alexandria database"}, "ground_state": {"method": "r²SCAN+U", "program": "our DFT code", "energy_above_hull_meV_per_atom": 99, "magnetic_order": "ferromagnetic", "kind_of_order_is_decided_in_this_method": false}, "notes_on_the_results": {"notes": ["The basins leave out 3% of the cell, where the density is under 0.001 electrons per bohr³.", "The remaining notes are on the crystal's structure and ground state.", "The crystal's relaxation moved far from the starting structure.", "The crystal's relaxation began in space group R-3m with 18 atoms in the primitive cell, and didn't keep that symmetry.", "The magnetic order is undecided, since the lowest states are too close to rank with confidence. The spins lie 7.4 Å or more apart and hardly couple, so they would be paramagnetic at all but the lowest temperatures."]}, "run_times": {"this_property": ["Our DFT code, r²SCAN+U single point with Bader charges (18 atoms, 144 k-points, spin-polarised): 2.0 min on 16 vCPUs (Intel Xeon)."]}}